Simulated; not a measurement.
{"series": "Substitutional Ni at the Lomer edge dislocation in diamond-cubic elements", "what_changes": "the host", "about": "These values are gathered from the members' own records, and the series may have further members that aren't given here. A pair of members is compared in the methods that have both. The methods disagree on it if two put it in opposite orders, each by more than any stated margin, and it's otherwise too close to tell if one is within that margin. Signs are counted likewise. A percentage is null where the mean size is within the margin. Agreement between methods doesn't show that they're right.", "quantities": [{"quantity": "the binding energy at the best place found, with the Fermi level at mid-gap unless a note says otherwise, in eV (positive for attraction)", "methods_and_checks": ["Plane-wave PAW DFT, on periodic arrays of dislocations 1 to 4 nm apart. r²SCAN relaxed the structures, and the other methods are single points. This kind of calculation missed its small check against measurements. In Si, r²SCAN binds neutral O 44% and neutral B 90% more strongly than measured, and neutral Au 53% more weakly, though measurements average over sites. A weaker check of sites, mostly against images of nitride alloys, passed with 9 of 10: in eight cases in GaN, AlN and diamond (four from one experiment) r²SCAN puts the solute on the observed side of the core, as its size alone would, and in GaN it picks the dislocation that gathers more Al, but not the one that gathers more Mg. Binding energies in other hosts, and the charge levels, are unchecked."], "members": [{"member": "diamond", "note": "Its charge is −1 at the core and −1 in the perfect crystal. Its record lists doubts.", "r²SCAN": 5.96, "HSE06": 6.09, "dielectric-dependent r²SCAN hybrid": 6.06}, {"member": "Si", "note": "Its charge is 0 at the core and −1 in the perfect crystal. Its record lists other doubts.", "r²SCAN": 1.13, "HSE06": 1.17, "dielectric-dependent r²SCAN hybrid": 1.08}], "agreement": {"margin": 0.03, "all methods": {"on_each_member's_sign": {"agree": 2, "disagree": 0}, "on_each_pair's_order": {"agree": 1, "disagree": 0}}, "HSE06 against r²SCAN": {"on_each_member's_sign": {"agree": 2, "disagree": 0}, "on_each_pair's_order": {"agree": 1, "disagree": 0}, "mean_difference": 0.085, "mean_absolute_difference_as_percent_of_the_mean_size": 2.4, "mean_absolute_difference_in_changes_between_members_as_percent_of_their_mean_size": 1.9}, "dielectric-dependent r²SCAN hybrid against r²SCAN": {"on_each_member's_sign": {"agree": 2, "disagree": 0}, "on_each_pair's_order": {"agree": 1, "disagree": 0}, "mean_difference": 0.025, "mean_absolute_difference_as_percent_of_the_mean_size": 2.1, "mean_absolute_difference_in_changes_between_members_as_percent_of_their_mean_size": 3.1}}}]}